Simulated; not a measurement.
{"formula": "Ag2InAsTe4", "space_group": "I-4", "property": "refractive index and optical absorption", "method": {"name": "r²SCAN+rVV10 by independent particles, moved to HSE06's gap, without excitons, local fields, phonons or spin–orbit coupling", "program": "dft", "known_error": "In our tests on 54 crystals with direct gaps over 1.2 eV, it missed the refractive index measured below the gap by 3% on average, while Abbe numbers were about a quarter too high, and absorption near the edge was often only half the measured."}, "notes": ["Local fields, which are strong in a molecule or a molecular ion, would lower the index most along its bonds, and can halve the birefringence. If p, d or f levels of Te form a band edge, spin–orbit coupling mixes them, which can brighten a weak or forbidden transition, though not one that parity forbids, and can shrink the spread between polarisations.", "The onsets share the error of HSE06's gap. In our tests on 80 compounds of Cu or Ag, HSE06 missed the measured gap by 0.35 eV on average, and was usually too narrow.", "Coordinates of k are in the reciprocal axes of the conventional cell.", "The remaining notes are on the crystal's structure and ground state.", "r²SCAN+rVV10 puts Cu's and Ag's filled d levels too high, so such a compound's gap is typically 0.6 to 1.1 eV too narrow, and can close."], "caution": "Some of these results are doubtful; see the notes after them.", "structure": {"cell": {"a": 6.487, "c": 12.683}, "sites": [["Ag", "2a", 0, 0, 0], ["Ag", "2c", 0, 0.5, 0.25], ["In", "2b", 0, 0, 0.5], ["As", "2d", 0, 0.5, 0.75], ["Te", "8g", 0.2457, 0.2498, 0.1255]], "relaxed_in": "r²SCAN+rVV10", "starting_structure": "a calculated one from the Alexandria database"}, "values": {"refractive_index_at_long_wavelengths": 3.41, "electronic_permittivity": 11.6, "refractive_index_at_589_nm": 3.64, "refractive_index_at_589_nm_by_polarisation": {"across c": 3.45, "along c": 3.99}, "birefringence_at_long_wavelengths": 0.073, "birefringence_at_589_nm": 0.535, "abbe_number": null, "onset_of_direct_absorption_at_1_per_μm_eV": 1.44, "onset_above_band_gap_eV": 0.41, "onset_of_direct_absorption_at_10_per_μm_eV": 1.56, "direct_absorption_at_589_nm_per_μm": 29, "efficiency_of_an_ideal_solar_cell_0.5_μm_thick_by_direct_absorption_percent": 21.5}, "ground_state": {"method": "r²SCAN+rVV10", "program": "dft", "energy_above_hull_meV_per_atom": 110, "magnetic_order": "none"}, "notes_on_the_results": {"notes": ["Every transition is moved up by 0.37 eV, which makes the least direct gap 1.33 eV, as in HSE06. The band gap in HSE06 is 1.02 eV, and without phonons nothing is absorbed between the two.", "The transition across r²SCAN+rVV10's least direct gap, at a point near k = (0, 0, 0.33), is weak: its Kane energy 2|p|²/m is 0.19 eV, as a mean over polarisations (0.00 across c and 0.56 along c). The first transition at that point whose mean Kane energy is 1 eV or more lies 0.76 eV higher.", "Some polarisation reaches 1 per μm at 1.36 eV, and at 1.48 eV all of them do, a spread of 0.12 eV. By axis, it is first reached at 1.48 eV across c and 1.36 eV along c.", "Up to 8 eV, the mean ε₂, smoothed by 0.1 eV, has peaks of 16 at 1.8 eV, 14 at 2.4 eV and 9.2 at 4.6 eV.", "Light of 589 nm lies above the direct gap, so the index there is the real part of a complex one, which we haven't tested and which can change fast with the wavelength. The mean index doesn't rise from 656 nm to 486, where it is 3.16 and 2.85, so it has no Abbe number.", "Sunlight (AM1.5G) offers 46.9 mA/cm² above the band gap of 1.02 eV, of which a film 500 nm thick on a mirror, with no reflection at its front, absorbs 32.3 by direct transitions. With only the radiative loss of a perfect absorber with that gap, a film's efficiency would be 21.5%. With so indirect a gap a real film also absorbs with a phonon's help, as silicon does, and could be far more efficient.", "Spin–orbit coupling, which is left out, narrows the least direct gap by 0.08 eV, and may move the onsets by as much."]}, "run_times": {"this_property": ["HSE06 single point with band energies (8 atoms, 75 k-points, bands at 9 k-points): 38 s on 16 vCPUs (AMD EPYC).", "HSE06 single point (8 atoms, 75 k-points): 21 s on 16 vCPUs (AMD EPYC).", "r²SCAN+rVV10 single point with independent-particle optics (8 atoms, 128 k-points, 112 bands, k·p interpolation between the k-points): 90 s on 4 vCPUs (Intel Xeon).", "r²SCAN+rVV10 single point with independent-particle optics (8 atoms, 128 k-points, 1 k-point for the optics, 14 empty bands): 73 s on 4 vCPUs (Intel Xeon).", "Together these used 27 vCPU-minutes."]}}